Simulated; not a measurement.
{"formula": "LiTlS", "space_group": "P4/nmm", "property": "point defect", "of": {"defect": "Li vacancy"}, "method": {"name": "r²SCAN+rVV10 supercell at one k-point, searched from several starting structures in PBEsol, corrected for its size, and set against HSE06's band edges", "program": "VASP 6.6.1, with our DFT code for the band edges and the permittivity, and pydefect 0.10.1 for the correction"}, "notes": ["Charges from +1 to −1 were calculated, in a supercell of 48 atoms whose images lie 11.1 Å apart. There, at one mean-value k-point, away from Γ, VASP relaxed seven defect structures with PBEsol, and then, with r²SCAN+rVV10, the best at each charge that the defect held. A relaxation stops, often at its first step in the second functional, once it is predicted to gain under 4 meV more in the first or 8 meV in the second, and that gain is counted. One that runs out of steps may have up to 50 meV left. The size correction (after Kumagai and Oba) uses a static permittivity of 12 to 83 by axis.", "The remaining notes are on the crystal's structure and ground state.", "The gap in r²SCAN+rVV10 is typically 20 to 30% too narrow, by our tests.", "With spin–orbit coupling a gap in r²SCAN+rVV10 is usually too narrow, so it needn't be nearer the real one than the gap without."], "caution": "Some of these results are doubtful; see the notes after them.", "values": {"host_band_gap_eV": 1.51, "stable_charges": [0, -1], "transition_levels": [{"charges": "0/-1", "above_valence_band_eV": 0.01, "below_conduction_band_eV": 1.5, "kind": "shallow acceptor"}], "formation_energy_with_fermi_level_at_valence_band_top_eV": {"0": 1.01, "-1": 1.02}, "formation_energy_with_fermi_level_in_mid_gap_eV": 0.27, "growth_for_these_energies": {"favours_the_defect": "most", "chemical_potentials_from_elements_at_0_K_eV": {"Li": -2.21}, "in_equilibrium_with": ["the phases into which the crystal would decompose, in its place", "solid Li₂S from the Materials Project", "solid Tl₂S from the Materials Project", "solid LiTlS₂ (structure by analogy)"]}, "opposite_growth": {"chemical_potentials_from_elements_at_0_K_eV": {"Li": -1.64}, "in_equilibrium_with": ["the phases into which the crystal would decompose, in its place", "elemental Tl", "solid Li₂S from the Materials Project", "solid Tl₂S from the Materials Project"], "adds_to_formation_energy_eV": 0.57}}, "structure": {"origin_choice": 2, "cell": {"a": 3.919, "c": 8.35}, "sites": [["Li", "2a", 0.75, 0.25, 0], ["Tl", "2c", 0.25, 0.25, 0.3427], ["S", "2c", 0.25, 0.25, 0.8288]], "relaxed_in": "r²SCAN+rVV10", "starting_structure": "a calculated one, made by putting other elements into a structure from the Materials Project or the Crystallography Open Database and relaxing it with the learned potential PET-OMat"}, "ground_state": {"method": "r²SCAN+rVV10", "program": "our DFT code", "energy_above_hull_meV_per_atom": 34, "magnetic_order": "none"}, "notes_on_the_results": {"notes": ["Aligned by the mean electrostatic potential, HSE06's valence-band top lies 0.24 eV below r²SCAN+rVV10's, and its conduction-band bottom 0.06 eV above r²SCAN+rVV10's, whose gap is 1.21 eV with the supercell's settings. These values leave out spin–orbit coupling, which narrows the ground state's gap by 0.15 eV. Unless it is said below, a deep level stays put while those edges move, so its depth changes by that edge's shift.", "The level (0/−1) is shallow: no deeper state of its hole was found by a search that began in PBEsol, and a hydrogen-like model with a calculated band mass of 0.81 free-electron masses binds it by under 0.01 eV.", "At a charge of −1, its 4 nearest S (at first 2.43 Å away) move about 0.15 Å outwards, and its 4 nearest Li (at first 2.77 Å away) move about 0.15 Å inwards.", "These energies put the crystal 34 meV per atom above its competing phases of other formulas, so it is taken as level with them, which narrows the chemical potentials' range or fixes them.", "With the Fermi level less than 0.49 eV below the conduction-band bottom its energy is below zero, so it would form until it had pushed the Fermi level back."], "on_the_method": {"known_error": "This sort of defect wasn't checked systematically, but donors' levels deeper than 0.1 eV were 0.4 eV from measured ones on average, and anion vacancies' 0.6 eV; formation energies were 0.5 eV off for Schottky and Frenkel pairs, nearly all in halides, and a like calculation of neutral oxygen vacancies was 0.8 eV off."}}, "run_times": {"this_property": ["Our DFT code, r²SCAN single point, 2 runs (6 atoms): 5 s (64 k-points) and 7 s (294 k-points) on 4 vCPUs (Intel Xeon).", "Our DFT code, r²SCAN single point with band energies, 4 runs (6 atoms): from 5 s (64 k-points, bands at 20 k-points) to 8 s (64 k-points, bands at 64 k-points) on 4 vCPUs (Intel Xeon), summing to 24 s.", "Our DFT code, HSE06 single point with band energies (6 atoms, 128 k-points, bands at 4 k-points): 35 s on 16 vCPUs (Intel Xeon).", "Our DFT code, r²SCAN DFPT Γ-point phonons, permittivity and Born charges with their ground state (6 atoms, 128 k-points, further k-points of its own for the field's response): 31 s on 16 vCPUs (Intel Xeon).", "Our DFT code, r²SCAN DFPT Γ-point phonons with their ground state (6 atoms, 432 k-points): 33 s on 16 vCPUs (Intel Xeon).", "pydefect, finite-size charge corrections, 6 runs: 1 to 2 s each on 4 vCPUs, summing to 9 s.", "Its runs, timed or not, include those on the perfect crystal, and any on an element, but not those behind its hull of competing phases."]}}